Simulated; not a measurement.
{"formula": "NaB15", "space_group": "Imma", "property": "the band gap in the modified Becke–Johnson potential, a semilocal stand-in for a hybrid", "method": {"name": "the mBJ potential, starting from the crystal as relaxed in r²SCAN", "program": "VASP 6.6.1", "run_in": "mBJ", "in_general": "Tran and Blaha's potential (2009) is made for gaps. It is self-consistent on the ground state's structure and magnetic order, without spin–orbit coupling. In our tests against measured gaps, it erred by 0.2 eV without bias for 29 common s–p semiconductors, where r²SCAN was 0.55 too low. mBJ averaged 0.7 too low for wide-gap insulators, 0.4 for empty d shells and 1.3 for copper(I). Open d shells can be far off. VASP gives the potential and its levels, and our own scripts find the band edges.", "caveats": ["The authors of mBJ fitted its two parameters to the measured band gaps of 23 solids, and this crystal may have been among them."]}, "structure": {"cell": {"a": 5.837, "b": 10.263, "c": 8.425}, "sites": [["Na", "4e", 0, 0.25, 0.162], ["B", "4e", 0, 0.25, 0.7556], ["B", "8h", 0, 0.1025, 0.6513], ["B", "8h", 0, 0.1453, 0.8964], ["B", "8h", 0, 0.1648, 0.4523], ["B", "16j", 0.1605, 0.047, 0.3344], ["B", "16j", 0.2473, 0.0815, 0.5357]], "relaxed_in": "r²SCAN", "starting_structure": "a calculated one from the Materials Project"}, "values": {"band_gap_in_mBJ_in_eV": 0.4, "excess_of_the_least_direct_gap_over_the_band_gap_in_mBJ_in_eV": 0}, "notes_on_the_results": {"notes": ["Band gap in mBJ, by VASP, on the structure that r²SCAN gave: 0.40 eV, direct, at the zone-boundary point k = (0, 1, 0). Here k is in the reciprocal axes of the conventional cell.", "The potential's strength c, which follows from the cell's mean of |∇ρ|/ρ, is 1.15. Becke and Johnson's own potential has c = 1.", "Band gap in r²SCAN itself, by our DFT code in the ground state: none, as the valence and conduction bands overlap, by at least 0.03 eV. The valence bands' top is at a point near k = (0, 0.98, 0.11), and the conduction bands' bottom at a point near k = (0.07, 0.93, 0). The bands cross or nearly do, for instance at a point near k = (0, 0.97, 0.1)."]}, "run_times": {"this_calculation": ["VASP, mBJ ground state and band-edge search (32 atoms, 96 k-points): 4.4 min on 16 vCPUs (AMD EPYC)."]}}